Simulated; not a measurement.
{"formula": "SiC", "space_group": "P6_3mc", "property": "core-level binding energy in X-ray photoemission", "of": {"line": "Si 2p3/2"}, "method": {"name": "HSE06 without the valence electrons' spin–orbit coupling, with a core electron taken out of one atom in a supercell of 108 atoms, and the valence electrons relaxed (ΔSCF)", "program": "dft", "known_error": "In our tests without moments, this calculation in HSE06 missed 25 measured lines of B to Ti by 0.45 eV on average, mostly on the low side."}, "notes": ["The hole leaves the supercell charged. The DFT code adds 0.27 eV for its periodic images, with the electrons' permittivity of 6.5 to 6.7 that it gives in r²SCAN.", "Counted from the valence band's top, an energy tells as much of that top as of the atom's charge, and a spectrum that is counted from the Fermi level would lie higher.", "The sites of Si are numbered as the structure lists them, and a value without a site is the mean over its atoms.", "The energies are the calculation's own, with no measured line to set their scale. In the supercell, the DFT code's search for a lower state of the electrons was off. Satellites, vibrations and surfaces are left out.", "The remaining notes are on the crystal's structure and ground state.", "The gap in r²SCAN is typically 20 to 30% too narrow, by our tests."], "caution": "The crystal's structure or ground state is in some doubt; see the notes after the results.", "structure": {"cell": {"a": 3.078, "c": 15.106}, "sites": [["Si", "2a", 0, 0, 0], ["Si", "2b", "1/3", "2/3", 0.1668], ["Si", "2b", "1/3", "2/3", 0.8333], ["C", "2a", 0, 0, 0.3746], ["C", "2b", "1/3", "2/3", 0.0418], ["C", "2b", "1/3", "2/3", 0.7083]], "relaxed_in": "r²SCAN", "starting_structure": "a measured one from the Crystallography Open Database"}, "values": {"binding_energy_from_the_valence_band_top_eV": 98.82, "binding_energy_from_the_valence_band_top_by_site_eV": {"Si1": 98.86, "Si2": 98.81, "Si3": 98.8}, "counted_from": "the valence band's top"}, "ground_state": {"method": "r²SCAN", "program": "dft", "energy_above_hull_meV_per_atom": 0, "magnetic_order": "none"}, "notes_on_the_results": {"notes": ["The same calculation in plain r²SCAN gives a mean of 100.92 eV. Part of that difference is the core's own, and alike in all of the element's crystals.", "The remaining notes are on the crystal's structure and ground state.", "One structure of this formula that might lie lower, SiC (a second form in space group R3m, with 98 atoms in its primitive cell), went uncalculated, so the energy above the hull may be too low."]}, "run_times": {"this_property": ["HSE06 single point (12 atoms, 72 k-points): 7 s on 16 vCPUs (AMD EPYC).", "r²SCAN DFPT permittivity and Born charges with their ground state (12 atoms, 200 k-points, 200-point k-mesh for the density and further k-points of its own for the field's response): 7 s on 16 vCPUs (AMD EPYC).", "pydefect, image-charge correction: 1 s on 4 vCPUs (Intel Xeon).", "HSE06 ΔSCF core-level binding energy from a ground state and a spin-polarised core-hole run, 3 runs (108 atoms, 2×2×2 k-mesh): 8.9 to 13 min each on 32 vCPUs (AMD EPYC), summing to 35 min.", "r²SCAN single point (12 atoms, 72 k-points): 10 s on 4 vCPUs (Intel Xeon).", "r²SCAN ΔSCF core-level binding energy from a ground state and a spin-polarised core-hole run, 3 runs (108 atoms, 2×2×2 k-mesh): 41 to 48 s each on 16 vCPUs (AMD EPYC), summing to 2.2 min.", "Together these used 19 vCPU-hours."]}}